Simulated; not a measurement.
{"formula": "LiGdP2S6", "space_group": "P-1", "property": "relaxed structure and formation energy", "method": {"name": "r²SCAN", "program": "dft", "known_error": "On compounds other than oxides and halides in our tests, it missed measured formation enthalpies by 0.06 eV per atom and volumes by 1.6% on average. Its competing phases and elements may have used any of our builds. Put on one zero, their energies agreed within 0.13 meV per atom in nine of ten, but about one magnetic run in fifty ended in another state."}, "notes": ["A learned potential took the relaxation's first steps, and DFT finished it. No distortion of lower symmetry was looked for, except any that an order of spins or orbitals brings, so the crystal may be unstable against one.", "The hull is built from a list of measured and predicted phases of these elements, in the same method. Most of those were relaxed by a learned potential and then loosely by DFT, which in a few left the potential's cell as it was.", "A label such as P1 counts that element's sites, in the structure's order.", "Our list of phases has no other structure of this formula, so none was compared.", "The gap in r²SCAN is typically 20 to 30% too narrow, by our tests.", "r²SCAN can choose the wrong magnetic order, or give one to a crystal that really has none."], "caution": "Some of these results are doubtful; see the notes after them.", "structure": {"cell": {"a": 6.877, "b": 7.153, "c": 9.159, "alpha": 88.75, "beta": 86.83, "gamma": 84.73}, "sites": [["Li", "2i", 0.0407, 0.1581, 0.1425], ["Gd", "2i", 0.4793, 0.624, 0.2558], ["P", "2i", 0.1433, 0.546, 0.5294], ["P", "2i", 0.4308, 0.8975, 0.9348], ["S", "2i", 0.1358, 0.5477, 0.752], ["S", "2i", 0.172, 0.7933, 0.4297], ["S", "2i", 0.2006, 0.8273, 0.069], ["S", "2i", 0.3433, 0.3368, 0.4557], ["S", "2i", 0.3589, 0.3251, 0.0634], ["S", "2i", 0.3603, 0.0173, 0.7443]], "relaxed_in": "r²SCAN", "before_relaxation": {"source": "a guess, made by putting other elements into another crystal's structure, and relaxing or resizing it with learned potentials", "space_group": "P-1", "cell": {"a": 6.904, "b": 7.211, "c": 9.199, "alpha": 88.5, "beta": 86.15, "gamma": 84.69}, "sites": [["Li", "2i", 0.0412, 0.1631, 0.1357], ["Gd", "2i", 0.4809, 0.6232, 0.2567], ["P", "2i", 0.142, 0.5454, 0.5302], ["P", "2i", 0.4314, 0.8988, 0.9359], ["S", "2i", 0.1324, 0.547, 0.7518], ["S", "2i", 0.1746, 0.7904, 0.4322], ["S", "2i", 0.2018, 0.8299, 0.0707], ["S", "2i", 0.3436, 0.3393, 0.4584], ["S", "2i", 0.3611, 0.3234, 0.0641], ["S", "2i", 0.3627, 0.0168, 0.7464]]}}, "values": {"formation_energy_eV_per_atom": -1.064, "energy_above_hull_meV_per_atom": 0, "cohesive_energy_eV_per_atom": 4.07, "band_gap_eV": 2.47, "gap_is_direct": false, "least_direct_gap_eV": 2.53, "density_g_per_cm3": 3.1, "volume_Å3_per_atom": 22.39, "magnetic_order": "ferromagnetic", "kind_of_order_is_decided_in_this_method": false, "net_moment_μB_per_formula_unit": 7.0, "dimensions_of_bonding": 3, "is_polar": false, "nearest_neighbours_Å": {"P–S": 1.99, "Li–S": 2.52, "Gd–S": 2.78}, "neighbours": {"Li": "4 S at 2.52 to 2.65 Å [LiS₄, with angles of 90, 93, 111 and 171°]", "Gd": "8 S at 2.78 to 3.10 Å", "P1 and P2": "3 S at 1.99 to 2.05 Å and 1 P at 2.22 to 2.23 Å", "S1": "1 P at 2.04 Å, 1 Li at 2.52 Å and 1 Gd at 2.81 Å", "S2 and S6": "1 P at 1.99 Å and 1 Gd at 2.78 to 2.88 Å", "S3": "1 P at 2.04 Å, 2 Li at 2.60 and 2.61 Å and 1 Gd at 2.91 Å", "S4": "1 P at 2.04 Å and 2 Gd at 2.91 and 3.00 Å", "S5": "1 P at 2.05 Å, 1 Li at 2.65 Å and 2 Gd at 3.00 and 3.10 Å"}, "shortest_distances_of_other_pairs_Å": {"Gd–P": 3.39, "Li–Li": 3.59}, "lowest_mixture_of_other_formulas": [{"formula": "GdPS4", "space_group": "I4_1/acd", "share_of_atoms": 0.6, "formation_energy_eV_per_atom": -1.219, "structure_is_from": "the Materials Project"}, {"formula": "Li4P2S6", "space_group": "P-3m1", "share_of_atoms": 0.3, "formation_energy_eV_per_atom": -1.025}, {"formula": "PS", "space_group": "P2_1/c", "share_of_atoms": 0.1, "formation_energy_eV_per_atom": -0.194, "structure_is_by_analogy": true}], "energy_above_that_mixture_meV_per_atom": -5}, "notes_on_the_results": {"notes": ["Another state ties with parallel spins, which are shown by convention.", "The lowest orders that were compared lie within 1 meV per magnetic atom of each other, so in this method the crystal would order only below about 10 K, if at all, unless other pairs of spins couple more strongly.", "Through its 4 S, Li shares an edge with 1 Li, and corners with 5 Gd and 4 P. Through its 8 S, Gd shares edges with 2 Gd and 3 P, and corners with 5 Li and 2 P. Through its 3 S, P1 shares edges with 2 Gd, and a corner with 1 Li. Through its 3 S, P2 shares an edge with 1 Gd, and corners with 3 Li and 2 Gd.", "The formation energy is relative to bcc Li, ferromagnetic hcp Gd, black P (measured enthalpies usually start from red P or else from white P, which lies higher) and orthorhombic S₈.", "The PS in the mixture lies 30 meV per atom below a measured form, which is in space group C2/c (COD 2106562).", "The relaxed crystal is itself among the listed phases, one built by analogy with a form of NaErP₂S₆.", "The magnetic order is undecided, since the lowest states are too close to rank with confidence.", "The band gap runs from the top of the valence bands at the zone-boundary point k = (0.5, 0, 0.5) in the majority spin to the bottom of the conduction bands at the zone-boundary point k = (0.5, 0, 0) in the other. The least direct gap within one spin lies at the zone-boundary point k = (0.5, 0, 0.5). Here k is in the reciprocal axes of the conventional cell."]}, "run_times": {"relaxation_and_ground_state": ["The learned potential PET-OMat, first guess at the structure, which DFT may not use (20 atoms): 8 s on 4 vCPUs (Intel Xeon).", "r²SCAN single point, 24 runs (spin-polarised): from 5 s (20 atoms, 24 k-points, light settings) to 24 s (40 atoms, 48 k-points) on 16 vCPUs, summing to 4.6 min.", "r²SCAN relaxation (20 atoms, 24 k-points, spin-polarised, 8 steps): 17 s on 16 vCPUs (AMD EPYC).", "r²SCAN single point with band energies, 2 runs (20 atoms, 96 k-points, spin-polarised): 43 s (bands at 113 k-points) and 69 s (bands at 61 k-points) on 16 vCPUs.", "Together these used 1.8 vCPU-hours."]}}